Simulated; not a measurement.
{"formula": "K6OBr3", "space_group": "R-3c", "property": "magnetic ground state among collinear orders", "method": {"name": "r²SCAN+rVV10", "program": "dft", "known_error": "On insulators without a U in our tests, it told rightly whether a magnet has a net moment or is an antiferromagnet in 124 of 135, missed measured ordered moments by 0.4 μB on average, and gave an order to 9 of 22 that really have none. Its competing phases and elements may have used any of our builds. Put on one zero, their energies agreed within 0.13 meV per atom in nine of ten, but about one magnetic run in fifty ended in another state."}, "notes": ["The moments are spins alone, and a site's is that within a sphere whose radius is about 0.4 of its atom's shortest bond."], "caution": "Some of these results are doubtful; see the notes after them.", "structure": {"cell": {"a": 12.509, "c": 14.938}, "sites": [["K", "36f", 0.0241, 0.1768, 0.3987], ["O", "6b", 0, 0, 0], ["Br", "18e", 0.3724, 0, 0.25]], "relaxed_in": "r²SCAN+rVV10", "starting_structure": "a calculated one from the Alexandria database"}, "values": {"magnetic_order": "antiferromagnetic", "kind_of_order_is_decided_in_this_method": true, "net_moment_μB_per_formula_unit": 0.0, "site_moments_μB": {"K": [0.01, -0.01]}, "list_of_orders": [{"order": "the ground state's order (spins opposed in all of the K–K pairs at 3.67 Å, none at 3.95 Å, all at 5.14 Å, none at 6.19 Å and all at 6.39 Å)", "energy_meV_per_magnetic_atom": -3.9}, {"order": "spins opposed in half of the K–K pairs at 3.67 Å, all at 3.95 Å, half at 5.14 Å, all at 6.19 Å and half at 6.39 Å", "energy_meV_per_magnetic_atom": -3.7}, {"order": "spins opposed in none of the K–K pairs at 3.67 Å, 2/3 at 3.95 Å, none at 5.14 Å, 2/3 at 6.19 Å and 2/3 at 6.39 Å", "energy_meV_per_magnetic_atom": -2.9}, {"order": "parallel spins", "energy_meV_per_magnetic_atom": 0}]}, "ground_state": {"method": "r²SCAN+rVV10", "program": "dft", "energy_above_hull_meV_per_atom": 18}, "notes_on_the_results": {"notes": ["By their coarse meshes of k-points, the list's energies can be several meV off.", "Spins are parallel out to 3.60 Å, and opposed in all of the K–K pairs at 3.67 Å and in none at 3.95 Å. Each spin is spread over several atoms or lies between them. The spin density's absolute value adds up to 0.90 μB per formula unit, and the moments within atomic spheres, without their signs, to 0.06. The state that counts as parallel spins has a net moment of 0.99 μB per formula unit.", "This is the lowest state found from 15 collinear starts. The list's distances and energies, per K, are from rougher runs with fewer k-points, on the structure relaxed from parallel spins. With the full k-points, and relaxed only where that promised a gain, this state lies 4.0 meV per K below parallel spins. Relaxing this order promised next to no gain, so its structure is the one to which the parallel start relaxed. Most of the moment lies outside the spheres of the atoms that count as magnetic, so these energies aren't couplings between those atoms' spins. In rougher runs, whose k-points may differ, another magnetic order lies only 0.9 meV per K above the one that is given, and has a gap in r²SCAN+rVV10 that is about 0.3 eV narrower. The list leaves out the starts that lost their opposed spins, or that were compared only on other k-points, and some higher states. In the list, the state at 0 is a metal."]}}